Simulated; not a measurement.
{"formula": "PrAlO3", "space_group": "Pm-3m", "property": "electronic permittivity and Born charges", "method": {"name": "HSE06 perturbation theory, with the ions held, on the structure from r²SCAN", "program": "our DFT code", "known_error": "In our tests of HSE06 on 19 crystals without moments, the electronic permittivity was typically 2% from the measured one, and at worst 35% too low, but no tested crystal had 4f in the core."}, "notes": ["The indices and the reflectance, at normal incidence, hold well below the gap and above the vibrations, and the polarisability is by Clausius and Mossotti's relation.", "Tensors have x along a and y in the plane of a and b, and a Born tensor is that of the atom at its site's listed position, with a row for each direction of the field.", "The structure's stability wasn't tested in HSE06.", "The remaining notes are on the crystal's structure and ground state.", "A real form can lie above another if it is made at high pressure or temperature. DFT can also misrank two forms, as r²SCAN puts rutile above anatase, and hcp Co above bcc.", "Pr is calculated as trivalent, with its 4f electrons held in the core, so their moment and levels are left out. Its PAW file is pslibrary's, regenerated with an added f projector that was set by agreement with VASP.", "Pr's filled 4f level can really lie above the anions' bands, and narrow the gap greatly.", "The gap in r²SCAN is usually too narrow, unless a real 4f level lies inside it."], "structure": {"cell": {"a": 3.765}, "sites": [["Pr", "1a", 0, 0, 0], ["Al", "1b", 0.5, 0.5, 0.5], ["O", "3c", 0, 0.5, 0.5]], "relaxed_in": "r²SCAN", "starting_structure": "a calculated one from the Materials Project"}, "values": {"electronic_permittivity": 4.21, "refractive_index": 2.05, "principal_refractive_indices": [2.051, 2.051, 2.051], "birefringence": 0.0, "reflectance_below_the_gap": 0.119, "electronic_polarisability_Å3_per_formula_unit": 6.58, "electronic_permittivity_tensor": [[4.21, 0, 0], [0, 4.21, 0], [0, 0, 4.21]], "born_charges_e": [{"site": "Pr", "mean": 4.38}, {"site": "Al", "mean": 2.93}, {"site": "O", "mean": -2.43, "tensor": [[-2.47, 0, 0], [0, -2.42, 0], [0, 0, -2.42]]}]}, "ground_state": {"method": "r²SCAN", "program": "our DFT code", "energy_above_hull_meV_per_atom": 12, "magnetic_order_without_4f_moments": "none"}, "notes_on_the_results": {"notes": ["The remaining notes are on the crystal's structure and ground state.", "The crystal lies 12 meV per atom above another structure of this formula, one from the Materials Project in space group R-3c."]}, "run_times": {"this_property": ["Our DFT code, HSE06 single point (5 atoms, 54 k-points): 3 s on 16 vCPUs (AMD EPYC).", "Our DFT code, HSE06 DFPT permittivity and Born charges with their ground state (5 atoms, 54 k-points, 96-point k-mesh for the field's response in a reduced basis, 896-point k-mesh for the sum of the electric susceptibility, 4×4×4 k-mesh for the exact exchange in that response): 58 s on 16 vCPUs (AMD EPYC).", "Together these used 16 vCPU-minutes."]}}